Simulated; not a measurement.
{"material": "amorphous Ge₄₇Ag₁₇Te₃₁Se₅", "nominal_atomic_percent": {"Ag": 17.0, "Ge": 47.0, "Se": 5.0, "Te": 31.0}, "how_its_cells_were_made": "The learned potential PET-MAD-S 1.6 cooled 6 melts of about 100 atoms (starting temperature 900 to 1200 K) at 7.3 to 9.2 K/ps, under 1 GPa and with its pressure corrected to DFT's, to 45% of their starting temperature, and then to 300 K in a few ps. VASP, in r²SCAN+rVV10 without spin, then relaxed each glass's atoms and volume at 0 K. The melts were cooled under a load, which was chosen to bring six trial glasses near their measured densities. So fast a quench leaves more disorder than a real glass has, and the composition may really crystallise or unmix.", "cell": "Number 1 of 6. One cell's values scatter about the glass's.", "atoms_in_the_cell": {"Ag": 16, "Ge": 45, "Se": 5, "Te": 30}, "structure": {"method": "A learned potential's quench, last relaxed in r²SCAN+rVV10 by our DFT code.", "cubic_cell_side_angstrom": 13.607, "positions_angstrom": {"Ag": [[3.33, 12.99, 6.93], [6.12, 5.1, 7.17], [0.53, 9.62, 4.92], [3.17, 1.76, 13.46], [3.18, 5.14, 7.15], [7.36, 6.24, 4.96], [6.73, 10.56, 13.23], [10.99, 12.28, 13.38], [10.39, 7.11, 5.57], [11.98, 4.85, 4.6], [5.61, 13.38, 5.28], [3.12, 0.71, 4.17], [7.38, 4.11, 0.6], [10.38, 8.94, 7.95], [2.67, 3.47, 4.91], [12.18, 1.59, 2.9]], "Ge": [[5.24, 9.21, 5.74], [8.1, 10.35, 3.65], [6.48, 4.65, 9.65], [12.61, 11.12, 1.6], [0.35, 5.71, 3.23], [10.01, 13.12, 9.89], [11.72, 8.85, 11.13], [3.02, 5.73, 9.7], [1.26, 13.42, 9.52], [2.55, 1.61, 8.31], [7.1, 12.93, 7.34], [1.43, 8.47, 12.13], [2.88, 5.82, 13.59], [6.76, 8.38, 0.96], [3.16, 9.54, 9.11], [4.88, 5.0, 4.9], [3.55, 3.81, 1.32], [7.96, 1.55, 5.02], [4.07, 1.83, 6.29], [1.12, 10.98, 9.33], [6.36, 2.55, 6.98], [12.47, 0.32, 10.37], [1.07, 3.49, 7.67], [0.07, 13.2, 2.52], [6.61, 1.1, 9.04], [5.91, 8.49, 8.25], [12.45, 4.88, 11.4], [10.7, 6.31, 9.98], [0.93, 7.05, 1.14], [4.31, 7.33, 4.31], [4.25, 6.85, 11.65], [8.04, 1.09, 1.0], [9.34, 4.68, 2.22], [8.19, 0.89, 11.02], [3.87, 10.32, 1.22], [4.36, 1.5, 10.02], [5.66, 4.28, 2.63], [10.93, 3.38, 7.18], [7.79, 7.96, 3.16], [9.32, 10.69, 9.59], [11.01, 12.19, 5.22], [11.28, 3.02, 12.69], [12.68, 12.86, 6.95], [8.8, 3.0, 12.29], [10.07, 0.44, 3.86]], "Se": [[7.65, 6.58, 13.33], [1.48, 3.6, 2.61], [12.46, 0.85, 12.77], [11.73, 10.27, 3.77], [4.41, 7.77, 1.82]], "Te": [[1.27, 9.62, 1.91], [1.24, 7.66, 9.39], [5.53, 11.03, 3.8], [3.09, 13.31, 11.47], [12.55, 2.82, 9.42], [9.56, 10.2, 12.21], [1.55, 4.32, 11.63], [11.82, 3.87, 1.5], [3.0, 10.3, 6.52], [11.96, 6.09, 7.57], [12.3, 7.12, 13.27], [0.05, 10.77, 11.77], [6.77, 7.14, 10.72], [13.07, 2.43, 5.7], [8.99, 10.73, 6.1], [5.05, 3.49, 11.74], [12.91, 10.18, 7.62], [1.74, 7.04, 5.1], [0.92, 12.54, 4.95], [9.67, 0.56, 7.52], [8.09, 7.14, 7.58], [6.63, 10.98, 9.26], [6.14, 1.59, 2.95], [9.08, 12.37, 2.05], [2.59, 13.31, 1.66], [9.1, 4.01, 9.8], [9.2, 4.0, 4.84], [6.56, 13.32, 12.78], [10.29, 7.2, 2.82], [4.08, 9.56, 11.97]]}}, "density": {"method": "The volume that VASP's r²SCAN+rVV10 gave after the learned potential's quench.", "known_error": "It was about 4% under the measured density in 32 chalcogenide glasses and films.", "g_per_cm3": 6.08}, "thermal_conductivity": {"method": "Calculated by the harmonic theory of Allen and Feldman, in r²SCAN+rVV10 without spin, by our plane-wave PAW DFT code. That relaxed the cell's atoms again at its volume, to 0.003 eV/Å, and found its force constants by perturbation theory, at 420 eV and Γ. They were interpolated to 4×4×4 wavevectors. The long-ranged forces of the Born charges are left out in this cell, where the filled and empty levels at that k-point, which may be a defect's, lie within 0.5 eV, and the levels there are smeared by 0.05 eV. A mode's diffusivity sums its couplings to the others by the heat flux, and we gave that sum's delta function a Gaussian's standard deviation of 0.37 meV, which is four spacings of the lower half of the modes. The modes have Bose–Einstein statistics, and the structure is frozen at every temperature. Anharmonicity, the long free paths of sound waves, any electrons' heat and a film's interfaces are left out.", "known_error": "It usually reads low, and it failed its check on changes. For about 35 chalcogenide glasses and films at room temperature, it gave a median of about 0.75 of the measured value, and 0.6 to 1.15 for eight in ten. Most bulk selenides read about 0.7, as did Ge₂Sb₂Te₅, the best-measured film, while one laboratory's films and two Te-rich glasses mostly read high. It followed the changes among bulk Ge–Ga–Se glasses, but among like tellurides it did worse than assuming none. Other temperatures are unchecked, and many such glasses soften or crystallise below 600 K.", "at_300_k_w_per_m_k": 0.199, "along_x_y_and_z_at_300_k_w_per_m_k": [0.198, 0.184, 0.215], "by_temperature_w_per_m_k": {"100 K": 0.181, "150 K": 0.191, "200 K": 0.196, "250 K": 0.198, "300 K": 0.199, "400 K": 0.2, "500 K": 0.201, "600 K": 0.201}}, "run_times": ["r²SCAN+rVV10 relaxation, perturbation theory and Allen–Feldman sums in our DFT code (96 atoms): 2,753 s on 16 vCPUs (AMD EPYC)."]}